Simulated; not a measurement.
{"formula": "Ag(BF4)F", "space_group": "P4/n", "property": "Bader charges", "method": {"name": "r²SCAN, with Bader's analysis of the density", "program": "our DFT code", "known_error": "In our tests on over 100 crystals, our DFT code's and VASP's mean charges of an element differed by 0.01 e in the median, and by about 0.3 e at most, in perchlorates, where our DFT code's match a calculation with all the electrons."}, "notes": ["Sites are numbered by element in the order of the structure's list, and are given only where an element's atoms differ by 0.05 e or more.", "A Bader charge is not an oxidation state: in a salt it's usually smaller, and in an alloy it also counts how the atoms share the space.", "Our own script averages the atoms' charges, and gives any maximum of the density on a bond between two like atoms of a non-metal or metalloid to those atoms.", "The remaining notes are on the crystal's structure and ground state.", "r²SCAN can choose the wrong magnetic order, or give one to a crystal that really has none."], "caution": "The crystal's structure or ground state is in some doubt; see the notes after the results.", "structure": {"origin_choice": 2, "cell": {"a": 6.624, "c": 4.031}, "sites": [["Ag", "2c", 0.25, 0.25, 0.1817], ["B", "2a", 0.25, 0.75, 0], ["F", "2c", 0.25, 0.25, 0.6818], ["F", "8g", 0.0943, 0.6729, 0.801]], "relaxed_in": "r²SCAN", "starting_structure": "a measured one from the Crystallography Open Database"}, "values": {"mean_charges_e": {"Ag": 1.36, "B": 2.52, "F": -0.78}, "charges_of_unlike_sites_e": {"F1": -0.59, "F2": -0.82}, "mean_basin_volumes_Å3": {"Ag": 15.1, "B": 1.0, "F": 14.5}}, "ground_state": {"method": "r²SCAN", "program": "our DFT code", "energy_above_hull_meV_per_atom": 0, "magnetic_order": "antiferromagnetic"}, "notes_on_the_results": {"notes": ["The remaining notes are on the crystal's structure and ground state.", "Without a U, the gap in r²SCAN of a compound with moments on an open d shell can be several times too narrow."]}, "run_times": {"this_property": ["Our DFT code, r²SCAN single point with Bader charges (28 atoms, 120 k-points, spin-polarised): 31 s on 16 vCPUs (AMD EPYC)."]}}